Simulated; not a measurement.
{"fragment": "SiICH3", "formula": "SiCH3I", "face": "ZrSi₂(021)", "about": "Part of a network of reactions for the thermal atomic layer deposition of ZrSi2 on itself. The slab was cut from the crystal at rev-vdW-DF2's lattice (a = 3.698, b = 14.789, c = 3.674 Å), and is 8.9 Å thick, with its lowest 56% of atoms held and Si outermost. In rev-vdW-DF2 it had the lowest surface energy, by only 2.8%, of 36 endings of 9 low-index faces that aren't polar, each in its smallest cell, at chemical potentials midway between those of the film's equilibria with its two neighbouring solids. In rev-vdW-DF2's tests of this slab with Cl, CO and an adatom, a finer k-mesh than the energies' moved an energy of adsorption by up to 0.02 eV (1.3%), a wider cell (where the site was the same) by 0.03 eV (2.3%), and more held layers by 0.10 eV (7.1%), where the percentages are of those energies' mean size. By rev-vdW-DF2's static energies this ending would take up more Si even at the film's Si-poor limit, so a lone fragment here binds to a face that would probably be partly covered.", "method": "Plane-wave PAW DFT. rev-vdW-DF2 made the structures and vibrations, from starts that learned potentials proposed, and r²SCAN+rVV10, optB88-vdW and RPBE are single points on those structures. optB88-vdW is close kin to rev-vdW-DF2, so their agreement shows little, and RPBE has no dispersion, so it binds large fragments too weakly. A star marks what is adsorbed. Each fragment is alone in its cell on a clean face, where a film that grows is crowded and rough. Energies are electronic, with no zero-point energy unless they say so. The slab is Zr18Si36, with its lowest 30 atoms held, in a cell of 0.92 nm² by 25 Å, with a dipole correction. Its k-mesh is 2×2 shifted for structures and 3×3 for energies, which are extrapolated from a Gaussian smearing of 0.2 eV. Each energy had a search for lower electronic states. rev-vdW-DF2's also tested for a magnet, and the other methods have spin only where it found one. Free molecules and solids were relaxed in rev-vdW-DF2 too, in cells and meshes of their own, and each method has one cutoff for them and the slab. Atoms count as bonded within 1.22 times the sum of their covalent radii plus 0.1 Å, and hollows of different stacking aren't told apart. Wavenumbers are with the slab held still, so by the reduced mass the stretch of a bond to one of its atoms is too low, by up to about half where that atom is much the lighter.", "search": "The learned potential PET-MAD relaxed 112 starts, which were made by docking it at random sites. It then tried 64 changes to the lowest. Another learned potential relaxed 144 more starts. DFT relaxed 5 of the proposed structures.", "known_errors": ["Against 9 binding energies of H, O and small molecules on Ru, Rh and Ir, derived from measurements, the mean absolute error was 0.33 eV (29% of the mean size) in rev-vdW-DF2, 0.49 (43%) in r²SCAN+rVV10, 0.33 (29%) in optB88-vdW and 0.29 (25%) in RPBE. In rev-vdW-DF2, all of them were too strong. RPBE's error is mostly that of NH₃ and two alkanes, which it binds too weakly or not at all. In rev-vdW-DF2, 7 differences between them of over 0.2 eV (0.61 on average) were 25% off, and 100% had the right sign. So rev-vdW-DF2 missed our pass mark (0.2 eV and 25%, with differences under 50% off and 85% right in sign). Trends between faces are barely tested. No measured case had a halogen, a precursor or a large ligand, or was on Mo or a compound.", "A random 75 early fragments were searched again, about three times as hard and from another seed. In rev-vdW-DF2 that found a state over 0.1 eV lower (3% of a mean formation energy) in 6 of them, by at most 0.8 eV. The larger ones among them had had about 50 to 65 starts on PET-MAD, where later ones have 112."], "first_starts_that_became_something_else_on_PET-MAD": {"SiCH3* + I*": 36}, "formation_energy_eV": {"reaction": "CH4(g) + SiH4(g) + HI(g) → SiICH3* + 3 H2(g)", "rev-vdW-DF2": -1.58, "r²SCAN+rVV10": -1.65, "optB88-vdW": -1.53, "RPBE": -0.72, "range": "0.93 eV, 68% of their mean size (0.12 eV without RPBE)", "signs": "agree"}, "in_rev-vdW-DF2": {"bonded": "Si to 2 Si and 1 Zr", "bonds_to_the_slab_Å": {"Si5–Si(s)": [2.41, 2.41], "Si5–Zr(s)": [3.29]}, "own_bonds_Å": {"C1–H2": 1.1, "C1–H3": 1.1, "C1–H4": 1.1, "C1–Si5": 1.89, "Si5–I6": 2.56}, "bader_charge_e": -0.09, "bader_charges_e": {"C1": -0.71, "H2": 0.03, "H3": 0.03, "H4": 0.02, "Si5": 0.99, "I6": -0.46}, "work_function_eV": {"clean": 4.95, "with_it": 4.63}, "d_band_centre_of_the_bonded_atoms_when_clean_eV": 1.29, "largest_move_of_a_slab_atom_Å": 0.1, "wavenumbers_cm-1": "32 38 56 100 157 168 204 252 284 661 749 765 1209 1388 1394 2934 3024 3028", "poses_and_their_eV_above_it_on_the_structures_mesh": [["Si to 2 Si and 2 Zr; I to 1 Zr", -0.01], ["Si to 2 Si and 1 Zr", 0.0], ["Si to 1 Si and 1 Zr; I to 1 Si and 1 Zr", 0.16]], "structure_Å": "C1 0.00 0.00 2.57; H2 -0.38 -0.82 3.19; H3 0.62 0.66 3.19; H4 -0.85 0.57 2.15; Si5 1.06 -0.71 1.17; I6 2.85 -1.92 2.56; Zr(s) 2.86 -1.92 -1.30; Si(s) 0.18 -2.26 -0.44; Si(s) 2.16 0.69 -0.44"}, "run_times": ["a search for a fragment's poses with the learned potential PET-MAD (60 atoms): 202 s on 16 vCPUs (Intel Xeon).", "relaxations with a learned potential, and not DFT (60 atoms): 21 s on one shared H100.", "rev-vdW-DF2 relaxation of a slab, 6 runs (54 to 60 atoms): 18 to 162 s each on 16 vCPUs (AMD EPYC, Intel Xeon).", "rev-vdW-DF2 single point on a slab, with a search for lower electronic states, 4 runs (54 to 60 atoms): 11 to 210 s each on 16 vCPUs (AMD EPYC, Intel Xeon).", "r²SCAN+rVV10 single point on a slab, with a search for lower electronic states, 2 runs (54 to 60 atoms): 105 to 139 s each on 16 vCPUs (Intel Xeon).", "optB88-vdW single point on a slab, with a search for lower electronic states, 2 runs (54 to 60 atoms): 28 to 50 s each on 16 vCPUs (Intel Xeon).", "RPBE single point on a slab, with a search for lower electronic states, 2 runs (54 to 60 atoms): 16 to 25 s each on 16 vCPUs (AMD EPYC, Intel Xeon).", "rev-vdW-DF2 force constants of an adsorbate by finite differences in the DFT code (60 atoms): 585 s on 16 vCPUs (AMD EPYC)."]}